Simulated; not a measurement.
{"formula": "NdTe", "space_group": "Fm-3m", "property": "orbital make-up of the electronic states", "method": {"name": "r²SCAN+rVV10, with Löwdin's projections of the states", "program": "our DFT code", "known_error": "In our tests on 61 crystals, our DFT code and VASP agreed within 0.05 eV on a centre and 1 point on a share nine times in ten, but another choice of orbitals often changes a share by 10 to 60% of itself, and typically moves a centre by 0.1 eV, or by 0.3 for an early metal's d and 0.7 for a metal's p."}, "notes": ["Our DFT code projects the states on free atoms' orbitals, made orthogonal by Löwdin's method, and our own script averages over energy, so counts and shares are approximate.", "A shell's centre is the mean energy of the middle 80% of its filled states, over all its element's atoms, and its marks are the means around their 10% and 90% points. Its count includes its share of the bonds, so a formally empty shell has one too.", "Energies are from the Fermi level, and states are counted down to −17 eV. A shell may have gaps between its marks, so its centre is a mean and needn't be a level. Weight in a distant band can pull a mark far out, and the centre too.", "Densities of states are of both spins, and are converged to about 5%, except beside narrow peaks and in dips. Those at the Fermi level are averaged over about 0.1 eV, so beside a steep edge they take in its tail.", "The rest of the states lies in shells that aren't named, such as most elements' outer s, or in no orbital, as between the atoms. Most metals' empty p shells aren't projected on, so their neighbours' counts and shares take in part of that weight.", "The d shell of Nd is wide enough to take in part of the neighbours' states, so its weight in the filled states and at the Fermi level can be too high.", "These states are calculated without spin–orbit coupling, which would split Te 5p.", "The remaining notes are on the crystal's structure and ground state.", "Only estimates put some other structures of this formula higher, so one may still be lower. They rest partly on a stored DFT result in VASP's r²SCAN+rVV10, shifted by a fit to the scale of our DFT code's r²SCAN+rVV10, and partly on a structure that a learned potential relaxed, and DFT didn't.", "Nd is calculated as trivalent, with its 4f electrons held in the core, so their moment and levels are left out. Its PAW file is pslibrary's, regenerated with an added f projector that was set by agreement with VASP.", "The ground state's values with spin–orbit coupling are our DFT code's without it, plus the changes that VASP finds in r²SCAN, since our DFT code can't add it with our PAW files that hold 4f electrons in the core."], "values": {"filled_shells": {"Nd 5d": {"electrons_per_atom": 2.3, "centre_eV": null, "lower_mark_eV": null, "upper_mark_eV": -0.3}, "Te 5s": {"electrons_per_atom": 1.6, "centre_eV": -12.62, "lower_mark_eV": -12.9, "upper_mark_eV": -12.4}, "Te 5p": {"electrons_per_atom": 4.4, "centre_eV": -4.33, "lower_mark_eV": -5.4, "upper_mark_eV": -3.4}}, "states_at_the_fermi_level_per_eV_per_atom": 0.55, "mean_states_per_eV_per_atom_in_ranges_from_the_fermi_level": {"−1.5 to 0 eV": 0.32, "−0.3 to 0 eV": 0.52, "0 to 0.3 eV": 0.59, "0 to 1.5 eV": 0.86}, "shares_at_the_fermi_level_percent": {"Nd 5d": 84, "Te 5p": 8, "Te 5s": 1, "the rest": 7}, "states_at_the_fermi_level_per_eV_per_atom_of_its_element": {"Nd 5d": 0.92, "Te 5s": 0.008, "Te 5p": 0.089}}, "structure": {"cell": {"a": 6.328}, "sites": [["Nd", "4a", 0, 0, 0], ["Te", "4b", 0.5, 0.5, 0.5]], "relaxed_in": "r²SCAN+rVV10", "starting_structure": "a measured one from the Crystallography Open Database"}, "ground_state": {"method": "r²SCAN+rVV10", "program": "our DFT code", "energy_above_hull_meV_per_atom": 0, "magnetic_order_without_4f_moments": "none"}, "notes_on_the_results": {"notes": ["Part of Nd 5d lies far down, among the s bands, which pull its lower mark down to −8.5 eV, and can pull its centre too, which comes out at −3.18 eV, so neither is given as a value.", "Within 1.5 eV of the Fermi level the density of states, per eV and atom and averaged over about 0.1 eV, is highest (1.36) at the upper end of that range. Within 1.5 eV of the Fermi level it is lowest (0.11) at the lower end of that range."]}, "run_times": {"this_property": ["Our DFT code, r²SCAN+rVV10 single point with density of states (2 atoms, 10×10×10 k-mesh, 18×18×18 k-mesh for the density of states): 9 s on 4 vCPUs (AMD EPYC)."]}}